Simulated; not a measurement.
{"formula": "Mn2NiGe", "space_group": "P4/mmm", "property": "magnetic moments under pressure", "method": {"name": "r²SCAN, from cells of slightly less and more volume with the shape and atoms relaxed, at 0 K", "program": "dft", "known_error": "In our tests of r²SCAN on three strongly magnetic metals, the net moment's fall with pressure was within 12% of the measured one in two of them, but three times too small in YFe₂, and in 29 crystals whose d ln m/d ln V was 1 or more, another meta-GGA found no magnetic order in half, and typically differed by a factor of two in the rest."}, "notes": ["r²SCAN can give V, Cr or Mn moments that are too large, or that the real metal lacks, and may then make it far too soft. In one test, on ten metals in which a third or more of the atoms were of those elements and had at least 1 μB, three bulk moduli were 24 to 43% below the measured ones, and the rest within 18%.", "The remaining notes are on the crystal's structure and ground state.", "r²SCAN can give a metal moments that are too large, or that the real one lacks, and can choose the wrong order.", "r²SCAN's large moments on Mn made several metals' volumes over 5% too large in our tests."], "caution": "The crystal's structure or ground state is in some doubt; see the notes after the results.", "values": {"log_moment_slope_with_log_volume": 0.78, "hydrostatic_bulk_modulus_GPa": 116}, "structure": {"cell": {"a": 3.773, "c": 3.675}, "sites": [["Mn", "2e", 0, 0.5, 0.5], ["Ni", "1a", 0, 0, 0], ["Ge", "1c", 0.5, 0.5, 0]], "relaxed_in": "r²SCAN", "starting_structure": "a calculated one from the Alexandria database"}, "ground_state": {"method": "r²SCAN", "program": "dft", "energy_above_hull_meV_per_atom": 42, "magnetic_order": "antiferromagnetic"}, "notes_on_the_results": {"notes": ["With 2% less and more volume (steps of 0.02 in ln V), and the shape and atoms relaxed, in the same magnetic order, the pressure changes by +2.42 and −2.23 GPa, which is a bulk modulus of 116 GPa. Each 1% of volume changes a by 0.39% and c by 0.23%.", "The integral of the spin density's size, which is 1.96 μB per atom, changes by −1.61% when squeezed and by +1.52% when stretched, so d ln m/d ln V is 0.78.", "The remaining notes are on the crystal's structure and ground state.", "In its magnetic order, a distortion shifts atoms by up to 0.02 Å, which is averaged out in the structure that is given."]}, "run_times": {"this_property": ["r²SCAN relaxation in a fixed cell, 5 runs (16 atoms, 448 k-points, spin-polarised): from 25 s (1 step) to 43 s (3 steps) on 16 vCPUs (AMD EPYC), summing to 2.8 min."]}}